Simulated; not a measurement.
{"formula": "Tb(IO3)3", "space_group": "P2_1/c", "property": "Bader charges", "method": {"name": "r²SCAN, with Bader's analysis of the density", "program": "our DFT code", "known_error": "In our tests on ten compounds of lanthanides with 4f in the core, our DFT code's charge on the lanthanide was 0.03 to 0.08 e higher than VASP's, and no other element's differed by more."}, "notes": ["Sites are numbered by element in the order of the structure's list, and are given only where an element's atoms differ by 0.05 e or more.", "A Bader charge is not an oxidation state: in a salt it's usually smaller, and in an alloy it also counts how the atoms share the space.", "Our own script averages the atoms' charges, and gives any maximum of the density on a bond between two like atoms of a non-metal or metalloid to those atoms.", "The values leave out spin–orbit coupling.", "The remaining notes are on the crystal's structure and ground state.", "Tb is calculated as trivalent, with its 4f electrons held in the core, so their moment and levels are left out. Its PAW file is pslibrary's, regenerated with an added f projector that was set by agreement with VASP.", "Tb's filled 4f level can really lie above the anions' bands, and narrow the gap greatly.", "The gap in r²SCAN is usually too narrow, unless a real 4f level lies inside it.", "The ground state's values with spin–orbit coupling are our DFT code's without it, plus the changes that VASP finds in r²SCAN, since our DFT code can't add it with our PAW files that hold 4f electrons in the core."], "values": {"mean_charges_e": {"Tb": 2.32, "I": 2.73, "O": -1.17}, "charges_of_unlike_sites_e": {"I1": 2.75, "I2": 2.75, "I3": 2.69, "O1": -1.18, "O2": -1.19, "O3": -1.17, "O4": -1.22, "O5": -1.14, "O6": -1.15, "O7": -1.12, "O8": -1.16, "O9": -1.18}, "mean_basin_volumes_Å3": {"Tb": 13.6, "I": 16.4, "O": 15.0}}, "structure": {"cell": {"a": 8.739, "b": 6.019, "c": 16.55, "beta": 114.61}, "sites": [["Tb", "4e", 0.1462, 0.2118, 0.1029], ["I", "4e", 0.0757, 0.185, 0.3563], ["I", "4e", 0.3564, 0.6478, 0.5213], ["I", "4e", 0.4185, 0.5985, 0.8012], ["O", "4e", 0.0569, 0.0583, 0.6882], ["O", "4e", 0.0915, 0.6083, 0.6691], ["O", "4e", 0.1184, 0.1222, 0.4704], ["O", "4e", 0.1288, 0.6211, 0.4892], ["O", "4e", 0.3432, 0.5877, 0.8883], ["O", "4e", 0.3423, 0.1746, 0.2557], ["O", "4e", 0.354, 0.0694, 0.9423], ["O", "4e", 0.3635, 0.0121, 0.6363], ["O", "4e", 0.3954, 0.0257, 0.1183]], "relaxed_in": "r²SCAN", "starting_structure": "a calculated one from the Materials Project"}, "ground_state": {"method": "r²SCAN", "program": "our DFT code", "energy_above_hull_meV_per_atom": 0, "magnetic_order_without_4f_moments": "none"}, "run_times": {"this_property": ["Our DFT code, r²SCAN single point with Bader charges (52 atoms, 48 k-points): 71 s on 16 vCPUs (AMD EPYC)."]}}